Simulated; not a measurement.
{"material": "amorphous SrTiO₃ on AlGaAs₂", "family": "amorphous insulators on silicon, germanium and other cubic channels", "design": {"channel": "AlGaAs2", "host": "Sr", "guest": "Ti", "share": 0.5, "nitrogen": 0}, "what": "one periodic stack of amorphous SrTiO₃ and AlGaAs₂(001), with two interfaces", "formula": "Al24Ga24Sr26Ti26As40O90", "method": "A stack is periodic, with two abrupt interfaces on AlGaAs₂(001), and has no native oxide, interlayer, hydrogen or fixed charge. Both of the channel's faces end in Al and Ga. The insulator has just enough extra anions to take the electrons of the faces' cut bonds. The channel is an unstrained, ordered cell of eight atoms, and not a random alloy. The insulator was melted and quenched between the faces by the learned potential PET-MAD, with every mass set to 25 u, under restraints that keep the channel whole, its back bonds free of anions, the anions apart and the film unpolarised. Then r²SCAN relaxed it for up to about eight steps at one k-point, with the channel's inner planes held, and lined up the two sides by the potentials at their atoms. The insulator's edges are medians over 6 cells of the glass alone, which PET-MAD quenched and r²SCAN relaxed. They are from PBE0 with 1/ε∞ of exact exchange, in one snapshot of PET-MAD's zero-point and 300 K vibrations. The channel's edges are HSE06's at r²SCAN's lattice, with the valence edge raised as spin–orbit coupling raises r²SCAN's. The code is our DFT code, but for the channel's lattice and spin–orbit shift and the glass's ε∞, which are VASP's.", "check_against_measurements": {"summary": "This method failed its check, against internal photoemission from one group on 12 channels and photoemission from seven groups on silicon. Between channels, a change in the insulator's conduction edge over the channel's valence edge was 0.68 eV off (root mean square), where 0.5 was allowed and predicting no change gives 0.70. A change of insulator was 0.69 eV off for electrons, against 0.64, and 0.87 for holes, against 0.92. Without silica, both were about twice as far off as predicting no change. Against internal photoemission, the conduction edges of insulators other than silica lay 0.5 eV too low on silicon, on average, and 0.5 eV too high on germanium. Barriers for holes were 0.7 eV too high on average, and Al₂O₃'s and HfO₂'s on silicon 0.9 to 2.3 eV too high. Nine of the alloy channels weren't compared, SiGe among them. The channel's gap, which the barrier for electrons subtracts, is unchecked, as are the density, the permittivity and the bonds.", "properties": {}}, "caveats": ["The potential feels no long-range field, and it sets where the ions near the interface end up, and so the interface's dipole. Melting eight pairs again in r²SCAN moved their mean barriers by up to 0.7 eV, and the standard errors leave that out.", "A stack has a gap if r²SCAN gives it over 0.3 eV at its one k-point. The others are averaged in, and the mean is unsound if they are the majority.", "By our own rule, a cell is partly crystallised if its cations' strongest Bragg peak is over half a perfect crystal's. Glassy ones have 0.15 to 0.4 of it, and some lie between.", "The hybrid's gaps of these glasses can miss those of real films by about 2 eV either way. Silica's is 9.9 eV against a measured 8.9 (Afanas'ev and Stesmans, 2000)."], "this_stack": {"electron_barrier_ev": 1.137, "hole_barrier_ev": 2.875, "r2scan_gap_at_one_k_point_ev": 1.815}, "mean_of_all_stacks": {"electron_barrier_ev": 1.017, "hole_barrier_ev": 2.995, "percent_with_a_gap": 100.0}, "partly_crystallised": false, "strongest_bragg_peak_of_the_cations": 0.243, "mean_atom_of_the_channel_faces": {"bonds_to_insulator_anions": 1.938, "bonds_to_insulator_cations": 0.062, "bonds_along_the_face": 0.0, "share_with_under_four_bonds": 0.062}, "largest_force_left_ev_angstrom": 0.203, "quench_ps": 13.8, "structure_from_learned_potential": {"lattice_angstrom": [[11.347, 0.0, 0.0], [0.0, 11.347, 0.0], [0.0, 0.0, 34.338]], "sites_fractional": [["Al", 0.9714, 0.9841, 0.412], ["Ga", 0.2549, 0.2762, 0.4165], ["Al", 0.0149, 0.4927, 0.4213], ["Ga", 0.29, 0.8021, 0.4197], ["Al", 0.5094, 0.0107, 0.4119], ["Ga", 0.7303, 0.2173, 0.4065], ["Al", 0.4819, 0.4575, 0.4211], ["Ga", 0.7719, 0.768, 0.4016], ["As", 0.1277, 0.3838, 0.3718], ["As", 0.3707, 0.1326, 0.3743], ["As", 0.1327, 0.8832, 0.3751], ["As", 0.3863, 0.6305, 0.3812], ["As", 0.622, 0.3738, 0.3732], ["As", 0.8791, 0.1233, 0.3671], ["As", 0.6223, 0.8799, 0.3682], ["As", 0.8883, 0.6141, 0.3733], ["Al", 0.0055, 0.2561, 0.3301], ["Ga", 0.251, 0.0054, 0.3317], ["Al", 0.0077, 0.7503, 0.3327], ["Ga", 0.2563, 0.5103, 0.3333], ["Al", 0.4974, 0.2495, 0.3311], ["Ga", 0.7497, 0.0002, 0.3279], ["Al", 0.4977, 0.7467, 0.3317], ["Ga", 0.7525, 0.5012, 0.3318], ["As", 0.1246, 0.125, 0.2892], ["As", 0.3754, 0.375, 0.2892], ["As", 0.1246, 0.625, 0.2892], ["As", 0.3754, 0.875, 0.2892], ["As", 0.6246, 0.125, 0.2892], ["As", 0.8754, 0.375, 0.2892], ["As", 0.6246, 0.625, 0.2892], ["As", 0.8754, 0.875, 0.2892], ["Al", 0.0, 0.0, 0.2478], ["Ga", 0.25, 0.25, 0.2478], ["Al", 0.0, 0.5, 0.2478], ["Ga", 0.25, 0.75, 0.2478], ["Al", 0.5, 0.0, 0.2478], ["Ga", 0.75, 0.25, 0.2478], ["Al", 0.5, 0.5, 0.2478], ["Ga", 0.75, 0.75, 0.2478], ["As", 0.1246, 0.375, 0.2065], ["As", 0.3754, 0.125, 0.2065], ["As", 0.1246, 0.875, 0.2065], ["As", 0.3754, 0.625, 0.2065], ["As", 0.6246, 0.375, 0.2065], ["As", 0.8754, 0.125, 0.2065], ["As", 0.6246, 0.875, 0.2065], ["As", 0.8754, 0.625, 0.2065], ["Al", 0.0, 0.25, 0.1652], ["Ga", 0.25, 0.0, 0.1652], ["Al", 0.0, 0.75, 0.1652], ["Ga", 0.25, 0.5, 0.1652], ["Al", 0.5, 0.25, 0.1652], ["Ga", 0.75, 0.0, 0.1652], ["Al", 0.5, 0.75, 0.1652], ["Ga", 0.75, 0.5, 0.1652], ["As", 0.1246, 0.125, 0.1239], ["As", 0.3754, 0.375, 0.1239], ["As", 0.1246, 0.625, 0.1239], ["As", 0.3754, 0.875, 0.1239], ["As", 0.6246, 0.125, 0.1239], ["As", 0.8754, 0.375, 0.1239], ["As", 0.6246, 0.625, 0.1239], ["As", 0.8754, 0.875, 0.1239], ["Al", 0.0018, 0.999, 0.0802], ["Ga", 0.2466, 0.2492, 0.081], ["Al", 0.0012, 0.4991, 0.0827], ["Ga", 0.2524, 0.7467, 0.0795], ["Al", 0.4985, 0.0008, 0.0808], ["Ga", 0.7501, 0.251, 0.0843], ["Al", 0.4952, 0.5025, 0.0829], ["Ga", 0.7531, 0.7526, 0.0826], ["As", 0.1161, 0.3716, 0.0389], ["As", 0.3799, 0.1363, 0.037], ["As", 0.1154, 0.8614, 0.0351], ["As", 0.3816, 0.6192, 0.0368], ["As", 0.6247, 0.3782, 0.0452], ["As", 0.8763, 0.1373, 0.0409], ["As", 0.6277, 0.8715, 0.0401], ["As", 0.8823, 0.6293, 0.0421], ["Al", 0.9442, 0.3053, 0.9983], ["Ga", 0.2586, 0.9888, 0.005], ["Al", 0.0235, 0.6836, 0.9898], ["Ga", 0.2442, 0.4912, 0.9974], ["Al", 0.5442, 0.2478, 0.9968], ["Ga", 0.7328, 0.0249, 0.0039], ["Al", 0.5377, 0.7215, 0.9971], ["Ga", 0.7401, 0.5145, 0.0052], ["O", 0.9656, 0.4923, 0.6878], ["Ti", 0.4053, 0.8899, 0.5751], ["Ti", 0.9385, 0.0436, 0.7488], ["Sr", 0.5419, 0.6544, 0.9072], ["O", 0.2978, 0.7001, 0.7661], ["O", 0.4443, 0.9207, 0.7432], ["O", 0.1032, 0.4201, 0.8895], ["O", 0.4036, 0.3037, 0.7918], ["Sr", 0.2349, 0.2892, 0.738], ["Sr", 0.6217, 0.1316, 0.5781], ["O", 0.7113, 0.7146, 0.4487], ["O", 0.6241, 0.8547, 0.6837], ["O", 0.9378, 0.8974, 0.7328], ["O", 0.993, 0.7525, 0.513], ["O", 0.1467, 0.6029, 0.9766], ["Sr", 0.4216, 0.8918, 0.6692], ["O", 0.0646, 0.4866, 0.6133], ["O", 0.0082, 0.7793, 0.6089], ["O", 0.1562, 0.4147, 0.8024], ["O", 0.9395, 0.4674, 0.5432], ["O", 0.0767, 0.995, 0.6471], ["O", 0.6148, 0.1192, 0.9842], ["O", 0.4562, 0.001, 0.6054], ["O", 0.0799, 0.1051, 0.7262], ["Ti", 0.166, 0.0114, 0.6928], ["O", 0.6128, 0.1161, 0.4286], ["Sr", 0.9206, 0.7768, 0.7971], ["O", 0.5459, 0.837, 0.5459], ["O", 0.7626, 0.6399, 0.6819], ["Sr", 0.8939, 0.4008, 0.9073], ["O", 0.6941, 0.3639, 0.5787], ["O", 0.636, 0.6153, 0.9776], ["Sr", 0.1238, 0.6427, 0.9027], ["O", 0.2197, 0.8717, 0.7148], ["Ti", 0.1077, 0.4691, 0.6691], ["O", 0.4366, 0.7462, 0.6014], ["Sr", 0.953, 0.7367, 0.6823], ["O", 0.2725, 0.9852, 0.9517], ["O", 0.8298, 0.0979, 0.5998], ["O", 0.0178, 0.7861, 0.8581], ["O", 0.129, 0.3099, 0.6709], ["Ti", 0.4798, 0.8808, 0.4932], ["O", 0.7882, 0.0793, 0.7257], ["O", 0.7969, 0.2163, 0.4574], ["O", 0.9979, 0.0586, 0.4555], ["O", 0.2937, 0.3893, 0.9571], ["Sr", 0.7936, 0.183, 0.8247], ["Ti", 0.6095, 0.6394, 0.4787], ["O", 0.6882, 0.6429, 0.5246], ["O", 0.7962, 0.0677, 0.5226], ["O", 0.7086, 0.8231, 0.8102], ["Ti", 0.6485, 0.6578, 0.7973], ["O", 0.9844, 0.237, 0.9537], ["O", 0.4442, 0.39, 0.7176], ["O", 0.0447, 0.6689, 0.7483], ["O", 0.7914, 0.5958, 0.8011], ["Sr", 0.1873, 0.1966, 0.9249], ["Ti", 0.5994, 0.8753, 0.8481], ["Sr", 0.8236, 0.8638, 0.4914], ["O", 0.3673, 0.9532, 0.5234], ["O", 0.4618, 0.2821, 0.587], ["O", 0.3635, 0.3778, 0.4394], ["O", 0.7888, 0.1977, 0.8985], ["Ti", 0.3678, 0.8719, 0.9241], ["Ti", 0.5686, 0.6804, 0.5706], ["O", 0.1602, 0.2264, 0.4584], ["Ti", 0.6843, 0.1174, 0.4833], ["Sr", 0.7863, 0.4686, 0.6434], ["Sr", 0.1757, 0.0085, 0.4942], ["Sr", 0.9477, 0.1848, 0.6551], ["Sr", 0.7732, 0.3856, 0.508], ["O", 0.5686, 0.4915, 0.4626], ["O", 0.4331, 0.4828, 0.8878], ["O", 0.17, 0.1911, 0.853], ["Sr", 0.2717, 0.2543, 0.6181], ["O", 0.0349, 0.0012, 0.5571], ["O", 0.306, 0.7497, 0.9011], ["O", 0.2103, 0.8077, 0.467], ["O", 0.3129, 0.4642, 0.6441], ["O", 0.2373, 0.8704, 0.5907], ["O", 0.4701, 0.6448, 0.6838], ["Sr", 0.2374, 0.6354, 0.6006], ["O", 0.0064, 0.2405, 0.5907], ["O", 0.807, 0.004, 0.9551], ["O", 0.8716, 0.8765, 0.4242], ["O", 0.8997, 0.2591, 0.7562], ["O", 0.2686, 0.9604, 0.8008], ["O", 0.6698, 0.8465, 0.8922], ["Sr", 0.6497, 0.9319, 0.7509], ["Sr", 0.3589, 0.546, 0.8209], ["Sr", 0.59, 0.0992, 0.9136], ["O", 0.937, 0.3349, 0.8388], ["O", 0.1592, 0.6544, 0.6737], ["O", 0.5412, 0.328, 0.9534], ["Sr", 0.0985, 0.9806, 0.8437], ["O", 0.4118, 0.9173, 0.4395], ["O", 0.2129, 0.6184, 0.5278], ["Ti", 0.5189, 0.3706, 0.7656], ["O", 0.969, 0.2349, 0.5162], ["O", 0.6073, 0.216, 0.511], ["O", 0.4723, 0.7205, 0.4831], ["O", 0.8458, 0.4114, 0.9793], ["Ti", 0.5493, 0.4091, 0.591], ["O", 0.564, 0.4468, 0.6441], ["O", 0.489, 0.5347, 0.5606], ["O", 0.6491, 0.2708, 0.7664], ["O", 0.6848, 0.6539, 0.6016], ["O", 0.4472, 0.9459, 0.8855], ["O", 0.1902, 0.4878, 0.7228], ["O", 0.2017, 0.362, 0.5568], ["O", 0.0918, 0.5861, 0.4513], ["Ti", 0.3119, 0.866, 0.7618], ["Ti", 0.1233, 0.687, 0.4913], ["Ti", 0.7676, 0.2396, 0.7296], ["O", 0.5331, 0.7121, 0.8373], ["Ti", 0.6259, 0.7034, 0.6943], ["O", 0.6051, 0.0354, 0.8346], ["Sr", 0.9638, 0.469, 0.7661], ["O", 0.9949, 0.0403, 0.903], ["O", 0.2911, 0.0891, 0.6798], ["O", 0.9521, 0.3769, 0.447], ["Sr", 0.8772, 0.8438, 0.9076], ["Ti", 0.4157, 0.3645, 0.9221], ["O", 0.396, 0.2221, 0.8991], ["O", 0.474, 0.7985, 0.9579], ["Ti", 0.097, 0.3359, 0.8439], ["O", 0.9287, 0.0251, 0.8005], ["Sr", 0.8868, 0.6545, 0.5653], ["Sr", 0.3354, 0.4471, 0.5107], ["Ti", 0.4382, 0.4896, 0.674], ["Ti", 0.8909, 0.1196, 0.9299], ["Ti", 0.0855, 0.9102, 0.6], ["Sr", 0.3854, 0.1224, 0.834], ["O", 0.6284, 0.7127, 0.7479], ["O", 0.6145, 0.9591, 0.4822], ["O", 0.9572, 0.7003, 0.9458], ["O", 0.5504, 0.5099, 0.7895], ["Ti", 0.1858, 0.6471, 0.7271], ["Ti", 0.0504, 0.3853, 0.5696], ["Ti", 0.9199, 0.1197, 0.5589], ["Ti", 0.994, 0.2281, 0.4652], ["O", 0.7773, 0.2949, 0.6819]]}, "structure_after_r2scan": {"lattice_angstrom": [[11.347, 0.0, 0.0], [0.0, 11.347, 0.0], [0.0, 0.0, 34.338]], "sites_fractional": [["Al", 0.9722, 0.9851, 0.4111], ["Ga", 0.2529, 0.2732, 0.4162], ["Al", 0.0162, 0.4858, 0.4222], ["Ga", 0.2874, 0.7984, 0.4194], ["Al", 0.5058, 0.0061, 0.4125], ["Ga", 0.7263, 0.2131, 0.4092], ["Al", 0.4804, 0.4534, 0.419], ["Ga", 0.772, 0.7651, 0.4023], ["As", 0.1273, 0.3814, 0.3716], ["As", 0.3694, 0.13, 0.3748], ["As", 0.133, 0.8823, 0.3747], ["As", 0.3842, 0.6286, 0.3812], ["As", 0.6225, 0.368, 0.3729], ["As", 0.8753, 0.125, 0.3682], ["As", 0.6215, 0.8767, 0.3691], ["As", 0.8889, 0.6112, 0.3744], ["Al", 0.0036, 0.2547, 0.3303], ["Ga", 0.2507, 0.0042, 0.3311], ["Al", 0.0062, 0.7487, 0.3329], ["Ga", 0.2557, 0.5092, 0.3331], ["Al", 0.4966, 0.2472, 0.331], ["Ga", 0.7485, 0.9992, 0.3285], ["Al", 0.4969, 0.7454, 0.3317], ["Ga", 0.7524, 0.4993, 0.332], ["As", 0.1246, 0.125, 0.2892], ["As", 0.3754, 0.375, 0.2892], ["As", 0.1246, 0.625, 0.2892], ["As", 0.3754, 0.875, 0.2892], ["As", 0.6246, 0.125, 0.2892], ["As", 0.8754, 0.375, 0.2892], ["As", 0.6246, 0.625, 0.2892], ["As", 0.8754, 0.875, 0.2892], ["Al", 0.0, 0.0, 0.2478], ["Ga", 0.25, 0.25, 0.2478], ["Al", 0.0, 0.5, 0.2478], ["Ga", 0.25, 0.75, 0.2478], ["Al", 0.5, 0.0, 0.2478], ["Ga", 0.75, 0.25, 0.2478], ["Al", 0.5, 0.5, 0.2478], ["Ga", 0.75, 0.75, 0.2478], ["As", 0.1246, 0.375, 0.2065], ["As", 0.3754, 0.125, 0.2065], ["As", 0.1246, 0.875, 0.2065], ["As", 0.3754, 0.625, 0.2065], ["As", 0.6246, 0.375, 0.2065], ["As", 0.8754, 0.125, 0.2065], ["As", 0.6246, 0.875, 0.2065], ["As", 0.8754, 0.625, 0.2065], ["Al", 0.0, 0.25, 0.1652], ["Ga", 0.25, 0.0, 0.1652], ["Al", 0.0, 0.75, 0.1652], ["Ga", 0.25, 0.5, 0.1652], ["Al", 0.5, 0.25, 0.1652], ["Ga", 0.75, 0.0, 0.1652], ["Al", 0.5, 0.75, 0.1652], ["Ga", 0.75, 0.5, 0.1652], ["As", 0.1246, 0.125, 0.1239], ["As", 0.3754, 0.375, 0.1239], ["As", 0.1246, 0.625, 0.1239], ["As", 0.3754, 0.875, 0.1239], ["As", 0.6246, 0.125, 0.1239], ["As", 0.8754, 0.375, 0.1239], ["As", 0.6246, 0.625, 0.1239], ["As", 0.8754, 0.875, 0.1239], ["Al", 0.001, 0.9997, 0.0803], ["Ga", 0.2446, 0.2515, 0.0817], ["Al", 0.9991, 0.4994, 0.0822], ["Ga", 0.2525, 0.7471, 0.0799], ["Al", 0.4995, 0.9992, 0.0807], ["Ga", 0.75, 0.2513, 0.0845], ["Al", 0.4966, 0.5019, 0.0828], ["Ga", 0.7496, 0.7532, 0.082], ["As", 0.1107, 0.3675, 0.0383], ["As", 0.3828, 0.1422, 0.0389], ["As", 0.1167, 0.8631, 0.0353], ["As", 0.3794, 0.6173, 0.0371], ["As", 0.6278, 0.3802, 0.0446], ["As", 0.8722, 0.1339, 0.0411], ["As", 0.6182, 0.8644, 0.0377], ["As", 0.8798, 0.6302, 0.0417], ["Al", 0.9395, 0.2967, 0.9968], ["Ga", 0.2628, 0.994, 0.0081], ["Al", 0.0239, 0.6906, 0.9916], ["Ga", 0.239, 0.4929, 0.9989], ["Al", 0.5449, 0.2479, 0.9977], ["Ga", 0.728, 0.0192, 0.0046], ["Al", 0.5279, 0.711, 0.9926], ["Ga", 0.7428, 0.513, 0.003], ["O", 0.9465, 0.4321, 0.6919], ["Ti", 0.3998, 0.862, 0.575], ["Ti", 0.9344, 0.0404, 0.7531], ["Sr", 0.5685, 0.646, 0.9023], ["O", 0.269, 0.6763, 0.7702], ["O", 0.4433, 0.8696, 0.7414], ["O", 0.089, 0.3923, 0.8907], ["O", 0.4204, 0.2973, 0.7915], ["Sr", 0.2444, 0.2669, 0.7354], ["Sr", 0.6237, 0.109, 0.5812], ["O", 0.7179, 0.7141, 0.4507], ["O", 0.6325, 0.8251, 0.6809], ["O", 0.896, 0.9066, 0.7292], ["O", 0.9803, 0.7347, 0.5119], ["O", 0.1454, 0.6072, 0.978], ["Sr", 0.4226, 0.8458, 0.6684], ["O", 0.0425, 0.4634, 0.6182], ["O", 0.0006, 0.7644, 0.6076], ["O", 0.1587, 0.3881, 0.8059], ["O", 0.9186, 0.4535, 0.5486], ["O", 0.0712, 0.9692, 0.6494], ["O", 0.6139, 0.1185, 0.985], ["O", 0.4634, 0.9634, 0.606], ["O", 0.087, 0.074, 0.7284], ["Ti", 0.1676, 0.9835, 0.6943], ["O", 0.6106, 0.1076, 0.4308], ["Sr", 0.8908, 0.7662, 0.798], ["O", 0.535, 0.8055, 0.5446], ["O", 0.7735, 0.617, 0.6762], ["Sr", 0.8779, 0.3819, 0.9047], ["O", 0.6853, 0.336, 0.5799], ["O", 0.6361, 0.6111, 0.9747], ["Sr", 0.1081, 0.6333, 0.9049], ["O", 0.2094, 0.838, 0.7161], ["Ti", 0.0885, 0.4473, 0.6737], ["O", 0.4232, 0.713, 0.5999], ["Sr", 0.9413, 0.7461, 0.6811], ["O", 0.2876, 0.9963, 0.9553], ["O", 0.8366, 0.0842, 0.6016], ["O", 0.9963, 0.7591, 0.8573], ["O", 0.1395, 0.2931, 0.6726], ["Ti", 0.4775, 0.8672, 0.4938], ["O", 0.7614, 0.0877, 0.7562], ["O", 0.7915, 0.2114, 0.4604], ["O", 0.9969, 0.0552, 0.4561], ["O", 0.2892, 0.3944, 0.9575], ["Sr", 0.7978, 0.1323, 0.8316], ["Ti", 0.6094, 0.6313, 0.4763], ["O", 0.6749, 0.6132, 0.5237], ["O", 0.7966, 0.0621, 0.5247], ["O", 0.6763, 0.8385, 0.8086], ["Ti", 0.6176, 0.6688, 0.8024], ["O", 0.9782, 0.2195, 0.9533], ["O", 0.4361, 0.3804, 0.7173], ["O", 0.0154, 0.6527, 0.7494], ["O", 0.7296, 0.6092, 0.8299], ["Sr", 0.1862, 0.2053, 0.9279], ["Ti", 0.5745, 0.8875, 0.8495], ["Sr", 0.8347, 0.8689, 0.4895], ["O", 0.3628, 0.9356, 0.5247], ["O", 0.4572, 0.2513, 0.5909], ["O", 0.3622, 0.3755, 0.4383], ["O", 0.7743, 0.1897, 0.9017], ["Ti", 0.35, 0.8735, 0.9243], ["Ti", 0.5528, 0.6469, 0.5689], ["O", 0.1596, 0.2252, 0.4596], ["Ti", 0.6801, 0.1083, 0.4856], ["Sr", 0.7811, 0.4321, 0.6429], ["Sr", 0.1867, 0.0089, 0.4896], ["Sr", 0.958, 0.1694, 0.6595], ["Sr", 0.7538, 0.3782, 0.5101], ["O", 0.5753, 0.4843, 0.4585], ["O", 0.4286, 0.4917, 0.8891], ["O", 0.1638, 0.1663, 0.8567], ["Sr", 0.2604, 0.2505, 0.6161], ["O", 0.036, 0.9871, 0.5573], ["O", 0.2321, 0.8045, 0.9011], ["O", 0.1985, 0.8049, 0.4652], ["O", 0.3132, 0.458, 0.6436], ["O", 0.2333, 0.851, 0.5944], ["O", 0.4832, 0.626, 0.6867], ["Sr", 0.2164, 0.6126, 0.6005], ["O", 0.0189, 0.2218, 0.5931], ["O", 0.8035, 0.9897, 0.9567], ["O", 0.873, 0.8763, 0.4224], ["O", 0.9258, 0.2298, 0.7436], ["O", 0.2733, 0.9444, 0.799], ["O", 0.6545, 0.8486, 0.8911], ["Sr", 0.6502, 0.9159, 0.7439], ["Sr", 0.3372, 0.5233, 0.8216], ["Sr", 0.5716, 0.1074, 0.9154], ["O", 0.9313, 0.3071, 0.8349], ["O", 0.1309, 0.6272, 0.6763], ["O", 0.5376, 0.324, 0.9532], ["Sr", 0.1133, 0.9381, 0.8508], ["O", 0.4066, 0.9156, 0.4409], ["O", 0.2099, 0.6269, 0.5284], ["Ti", 0.5208, 0.3834, 0.7643], ["O", 0.9723, 0.2301, 0.5191], ["O", 0.5994, 0.2021, 0.5136], ["O", 0.4694, 0.7103, 0.4781], ["O", 0.8456, 0.4058, 0.9772], ["Ti", 0.54, 0.3819, 0.5914], ["O", 0.5618, 0.4226, 0.6442], ["O", 0.477, 0.5006, 0.5583], ["O", 0.6764, 0.3337, 0.7614], ["O", 0.6678, 0.6196, 0.5999], ["O", 0.4289, 0.9464, 0.8852], ["O", 0.1627, 0.4687, 0.7283], ["O", 0.1895, 0.3791, 0.5593], ["O", 0.1019, 0.5667, 0.4544], ["Ti", 0.307, 0.8379, 0.7628], ["Ti", 0.1171, 0.6831, 0.491], ["Ti", 0.7705, 0.233, 0.7321], ["O", 0.5005, 0.7274, 0.8375], ["Ti", 0.6429, 0.6774, 0.6962], ["O", 0.5911, 0.0492, 0.8418], ["Sr", 0.9725, 0.4329, 0.7675], ["O", 0.9592, 0.0249, 0.8948], ["O", 0.2941, 0.0592, 0.6826], ["O", 0.9508, 0.3693, 0.4473], ["Sr", 0.8605, 0.8303, 0.907], ["Ti", 0.4121, 0.3718, 0.9233], ["O", 0.3862, 0.2339, 0.8984], ["O", 0.454, 0.7694, 0.9511], ["Ti", 0.0898, 0.3074, 0.8454], ["O", 0.9505, 0.9968, 0.8022], ["Sr", 0.8666, 0.6458, 0.5652], ["Sr", 0.3098, 0.4505, 0.5062], ["Ti", 0.4395, 0.4762, 0.6732], ["Ti", 0.8801, 0.1048, 0.9298], ["Ti", 0.0821, 0.8944, 0.6005], ["Sr", 0.3741, 0.1238, 0.8351], ["O", 0.6731, 0.6926, 0.7489], ["O", 0.6126, 0.9487, 0.4862], ["O", 0.9543, 0.7035, 0.9478], ["O", 0.52, 0.5278, 0.7864], ["Ti", 0.1586, 0.6306, 0.7303], ["Ti", 0.036, 0.3726, 0.5719], ["Ti", 0.9238, 0.1078, 0.5603], ["Ti", 0.9918, 0.2243, 0.4673], ["O", 0.7615, 0.2382, 0.6809]]}, "definitions": "The barrier for holes is the channel's valence edge less the insulator's, and that for electrons is the insulator's conduction edge less the channel's. By our own rule, the glass's valence edge passes over one filled level for every 20 anions, which in oxides usually puts it 0.2 to 0.7 eV under the highest, and with nitrogen can put it further. Its conduction edge passes over up to as many empty levels that are spread over fewer than ten atoms.", "run_times": ["r²SCAN and HSE06 on the channel's crystal in our DFT code (8 atoms): 41 s on 16 vCPUs (AMD EPYC).", "melt, quench and vibrations of the glass with PET-MAD, 6 runs (105 atoms): 3,037 to 3,179 s each on 4 vCPUs (AMD EPYC).", "r²SCAN relaxation of the glass in our DFT code, 6 runs (105 atoms): 158 to 1,038 s each on 16 vCPUs (AMD EPYC, Intel Xeon).", "levels of the glass in our DFT code, once with HSE06 and twice with dielectric-dependent PBE0, 6 runs (105 atoms): 430 to 1,844 s each on 16 vCPUs (AMD EPYC, Intel Xeon).", "melt and quench of the insulator on the channel with PET-MAD, 10 runs (230 atoms): 1,065 to 1,480 s each on 16 vCPUs (AMD EPYC).", "r²SCAN relaxation of the stack in our DFT code, 10 runs (230 atoms): 294 to 500 s each on 16 vCPUs (AMD EPYC, Intel Xeon)."]}